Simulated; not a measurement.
{"molecule": "Ni(OH)(dmap)", "what": "The cross section and rate for the ionisation of (1-dimethylamino-2-propoxo)(hydroxo)nickel by electrons, with its polarisability, in the gas", "formula": "C5H13NNiO2", "ligands": {"OH": "hydroxo", "dmap": "1-dimethylamino-2-propoxo"}, "about": "Each species is calculated as one molecule in vacuum, in its lowest form found. Molecules are chosen to fill series, and some have never been made.", "series": ["The ions of M(OH)(dmap), in the gas", "The ions of Ni(dmap)X, in the gas", "The ions of Ni(OH)X, in the gas", "The ions of Ni(OH)₂₋ₙ(dmap)ₙ, in the gas"], "method": {"structure": "The lowest form found of the neutral, a triplet, from starts that the learned potential OrbMol-v2 proposed. It was relaxed in ωB97X-D3(BJ), in PySCF.", "cross_section": "The binary-encounter-Bethe (BEB) model of Kim and Rudd (Phys. Rev. A 50, 3954), a formula with no fitted constant, on the binding and kinetic energies of Hartree–Fock orbitals from PySCF 2.15.1. Those are in def2-TZVP. The level with the largest share (50%) of the orbital that ωB97X-D3(BJ)'s ion lacks is moved to ωB97M-V's vertical ionisation energy, as is any that lies above that, and the others keep Hartree–Fock's energies, which are often too deep. The rates depend strongly on those levels, so they're rougher than the peak. It's the total over all the ions that a collision gives, but leaves out excitation followed by autoionisation. Orbitals of like energies are listed together. Atoms beyond Ne have that basis uncontracted, and SBKJC core potentials, after Huo and Kim (Chem. Phys. Lett. 319, 576). Ionisation from those cores is left out.", "on_G₀W₀'s_levels": "The same sum, on ωB97X-D3(BJ)'s orbitals in that basis, with their binding energies from PySCF's G₀W₀ (density-fitted, by analytic continuation), and with no level moved. Each estimates a band of the photoelectron spectrum, without spin–orbit coupling, though beyond about 20 eV a real band often breaks up into satellites. Levels that DFT puts deeper than 40 eV only keep DFT's energies, and are marked so. A level's make-up is Löwdin's, in the free atoms' orbitals. Each spin has levels of its own, which only roughly stand for the ion's multiplets.", "dipole_and_polarisability": "ωB97M-V without its VV10 term, in PySCF, with all electrons in x2c-TZVPPall and diffuse functions. The polarisability is the electronic part alone, from the dipole in small static fields."}, "checks_against_measurements": ["On 1 measured peak cross section of a transition metal's compound, BEB on Hartree–Fock's levels is off by 0.30 Å² (2.0%), but that is too few to judge. BEB on G₀W₀'s levels is off by 9.7%.", "The rates, and the cross sections away from the peak, aren't checked.", "On 23 measured first photoelectron bands of transition metals' compounds (mostly closed shells), G₀W₀ is off by a mean of 0.25 eV (2.6%) and at most 0.7 eV, which passes the limit of 5% that was set beforehand. Their deeper levels aren't checked.", "On 16 measured polarisabilities (of hydrides, halides, three metallocenes and OsO4), ωB97M-V is off by a mean of 0.31 Å³ (3.6%), which passes the limit of 6% that was set beforehand, as do its trends. It had no case like this one, so this counts as unchecked."], "doubts": ["Some of these results are doubtful; see the notes after them."], "vertical_ionisation_energy_eV": {"ωB97M-V": 8.62, "PBE0-D3(BJ)": 8.31, "r²SCAN-D4": 7.76, "B2GP-PLYP-D3(BJ)": 8.99}, "Hartree–Fock_orbitals_[binding_eV,kinetic_eV,electrons]": [[10.5, 64.8, 1, "moved to the ionisation energy"], [10.6, 51.5, 1], [10.8, 67.8, 1], [11.1, 61.2, 1], [11.4, 52.0, 1], [11.6, 45.8, 1], [11.9, 59.5, 2], [12.1, 79.0, 1], [12.2, 65.7, 1], [13.5, 41.4, 3], [13.5, 66.3, 1], [13.9, 45.9, 2], [14.4, 37.8, 2], [14.6, 31.6, 2], [14.8, 103.8, 1], [15.0, 53.6, 1], [15.2, 76.8, 2], [15.4, 42.1, 2], [15.6, 125.6, 1], [15.9, 48.3, 1], [15.9, 89.5, 1], [16.3, 86.7, 1], [16.6, 53.0, 1], [16.8, 121.7, 1], [17.2, 79.1, 2], [17.9, 95.6, 1], [18.0, 180.2, 1], [18.1, 61.4, 2], [18.2, 141.5, 1], [18.7, 32.5, 1], [18.9, 187.1, 1], [19.0, 98.8, 1], [20.0, 160.9, 1], [20.2, 228.4, 1], [21.1, 39.9, 1], [21.5, 85.6, 1], [22.9, 40.8, 2], [25.8, 37.3, 2], [26.5, 36.8, 2], [27.8, 42.1, 2], [33.7, 73.1, 2], [34.0, 54.5, 2], [35.1, 59.9, 2], [85.2, 125.6, 3], [92.3, 127.6, 3], [131.9, 66.2, 1], [137.8, 66.9, 1], [306.2, 436.0, 10], [424.4, 601.9, 2], [557.4, 794.5, 4]], "BEB_cross_section_Å²": {"10 eV": 0.0801, "12 eV": 0.371, "15 eV": 1.67, "20 eV": 5.3, "30 eV": 11.4, "50 eV": 17.4, "70 eV": 19.3, "100 eV": 19.7, "200 eV": 16.8, "500 eV": 10.6, "1000 eV": 6.6}, "its_peak": {"eV": 90, "Å²": 19.7}, "BEB_rate_coefficient_for_Maxwellian_electrons_m³_per_s": {"kT = 2 eV": {"value": 2.9e-16, "with_the_methods'_highest_and_lowest_ionisation_energies": [2.7e-16, 3.6e-16]}, "kT = 3 eV": {"value": 2.6e-15, "with_the_methods'_highest_and_lowest_ionisation_energies": [2.5e-15, 2.9e-15]}, "kT = 5 eV": {"value": 1.9e-14, "with_the_methods'_highest_and_lowest_ionisation_energies": [1.9e-14, 2e-14]}, "kT = 10 eV": {"value": 1.1e-13, "with_the_methods'_highest_and_lowest_ionisation_energies": [1.1e-13, 1.2e-13]}}, "on_G₀W₀'s_levels": {"G₀W₀_levels_[binding_eV,kinetic_eV,electrons,make-up]": [[8.8, 105.3, 1, "36% O 2p, 25% N 2p"], [9.2, 86.9, 1, "72% O 2p"], [9.3, 60.0, 1, "73% O 2p"], [9.4, 111.9, 1, "47% O 2p, 28% Ni 3d"], [9.9, 96.9, 1, "71% O 2p"], [10.0, 228.1, 1, "95% Ni 3d"], [10.1, 188.6, 1, "70% Ni 3d"], [10.2, 68.9, 2, "66% O 2p"], [10.3, 70.2, 1, "84% O 2p"], [10.3, 98.2, 1, "57% O 2p"], [10.5, 75.5, 1, "44% N 2p, 20% Ni 3d"], [11.2, 179.7, 1, "63% Ni 3d"], [11.5, 229.8, 1, "93% Ni 3d"], [11.9, 95.7, 1, "33% C 2p, 28% Ni 3d"], [12.4, 58.3, 1, "45% C 2p, 26% H 1s"], [12.4, 74.4, 1, "32% C 2p, 24% H 1s"], [12.4, 166.1, 1, "63% Ni 3d"], [12.7, 62.6, 1, "47% C 2p, 24% H 1s"], [12.9, 49.9, 1, "41% C 2p, 26% H 1s"], [13.2, 47.9, 1, "45% C 2p, 22% H 1s"], [13.2, 62.0, 1, "40% C 2p, 24% H 1s"], [13.3, 69.4, 1, "42% C 2p, 25% H 1s"], [13.3, 109.7, 1, "35% Ni 3d, 27% C 2p"], [13.7, 32.8, 1, "54% C 2p, 35% H 1s"], [13.7, 36.2, 2, "55% C 2p, 32% H 1s"], [13.7, 127.6, 1, "46% Ni 3d, 29% C 2p"], [14.0, 108.8, 1, "36% Ni 3d, 31% C 2p"], [14.4, 35.9, 2, "57% C 2p, 31% H 1s"], [14.6, 30.9, 1, "58% C 2p, 34% H 1s"], [14.7, 44.9, 1, "41% O 2p, 32% C 2p"], [14.9, 47.5, 2, "37% C 2p, 30% O 2p"], [15.2, 76.3, 1, "29% C 2p, 23% O 2p"], [15.7, 39.4, 1, "46% C 2p, 20% H 1s"], [15.8, 49.8, 1, "41% C 2p"], [16.3, 42.0, 1, "41% C 2p"], [16.4, 57.8, 1, "34% C 2p, 25% O 2p"], [16.8, 33.7, 2, "50% C 2p, 21% N 2p"], [17.1, 29.8, 2, "50% C 2p, 21% N 2p"], [19.0, 41.5, 2, "30% C 2p, 26% H 1s"], [20.5, 40.4, 2, "32% H 1s, 28% C 2s"], [22.8, 38.2, 2, "46% C 2s, 26% H 1s"], [23.6, 37.9, 2, "46% C 2s, 30% H 1s"], [24.2, 43.9, 2, "46% C 2s"], [28.8, 74.0, 2, "76% O 2s"], [29.0, 60.6, 2, "34% O 2s, 22% N 2s"], [29.7, 53.3, 1, "26% C 2s, 24% O 2s"], [29.9, 55.0, 1, "28% O 2s, 25% C 2s"], [73.6, 125.3, 3, "100% Ni 3p", "DFT's"], [76.4, 126.5, 3, "100% Ni 3p", "DFT's"], [114.6, 66.0, 1, "99% Ni 3s", "DFT's"], [117.3, 66.4, 1, "99% Ni 3s", "DFT's"], [280.3, 435.5, 10, "99% C 1s", "DFT's"], [393.5, 601.4, 2, "100% N 1s", "DFT's"], [521.5, 793.9, 4, "100% O 1s", "DFT's"]], "BEB_cross_section_Å²": {"10 eV": 0.135, "12 eV": 0.9, "15 eV": 2.81, "20 eV": 7.34, "30 eV": 14.4, "50 eV": 21.1, "70 eV": 23.1, "100 eV": 23.4, "200 eV": 19.9, "500 eV": 12.4, "1000 eV": 7.77}, "its_peak": {"eV": 88, "Å²": 23.5}, "BEB_rate_coefficient_for_Maxwellian_electrons_m³_per_s": {"kT = 2 eV": 5e-16, "kT = 3 eV": 4.1e-15, "kT = 5 eV": 2.7e-14, "kT = 10 eV": 1.5e-13}, "agreement": "Its first level, at 8.77 eV, is 2% above ωB97M-V's vertical ionisation energy. Its peak is 19% above that on Hartree–Fock's levels, and its rate at kT = 3 eV is 57% above theirs."}, "in_ωB97M-V": {"dipole_moment_D": 2.81, "mean_polarisability_Å³": 15.5}, "atoms_in_ωB97X-D3(BJ)_Å": "Ni 0.000 0.000 0.000; O -0.650 -1.211 1.155; H -1.566 -1.485 1.039; O 0.464 1.144 -1.306; C 1.818 1.512 -1.330; C 1.981 2.939 -1.844; C 2.409 1.368 0.081; N 1.950 0.105 0.692; C 2.654 -1.065 0.150; C 2.032 0.119 2.155; H 2.372 0.837 -2.016; H 3.042 3.240 -1.875; H 1.565 3.018 -2.859; H 1.432 3.640 -1.195; H 3.514 1.431 0.083; H 2.018 2.189 0.703; H 2.200 -1.976 0.562; H 3.728 -1.038 0.411; H 2.555 -1.089 -0.944; H 3.081 0.191 2.497; H 1.572 -0.799 2.546; H 1.468 0.978 2.546", "notes_on_the_results": {"doubts": ["In ωB97M-V, Ni(OH)(dmap)⁺ at the neutral's structure is a mixture of spins (⟨S²⟩ is 1.08, against 0.75 for a pure doublet), and no energy is corrected for that.", "In B2GP-PLYP-D3(BJ), Ni(OH)(dmap)⁺ at the neutral's structure slid away from the electronic state that it started in."]}, "run_times": ["ωB97X-D3(BJ) relaxations of a neutral species, with its vibrations, and its single points in four functionals and with spin–orbit coupling, and its ions at that structure, its Hartree–Fock orbitals and its dipole in small fields, in PySCF (22 atoms): 4,928 s on 8 vCPUs (AMD EPYC).", "ωB97X-D3(BJ) single points of a neutral and its cation, with the neutral's Hartree–Fock orbitals and G0W0 levels, in PySCF (22 atoms): 340 s on 8 vCPUs (AMD EPYC)."]}